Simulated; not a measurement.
{"step": "SiHF* → SiH* + F*", "face": "hexagonal MoSi₂(10-11)", "about": "Part of a network of reactions for the thermal atomic layer deposition of MoSi2 on itself. The slab was cut from the crystal at rev-vdW-DF2's lattice (a = 4.612, c = 6.600 Å), and is 6.8 Å thick, with its lowest 45% of atoms held and Si outermost. In rev-vdW-DF2 it had the lowest surface energy, by only 0.7%, of 24 endings of 6 low-index faces that aren't polar, each in its smallest cell, at chemical potentials midway between those of the film's equilibria with its two neighbouring solids. In rev-vdW-DF2's tests of this slab with Cl, CO and an adatom, a finer k-mesh than the energies' moved an energy of adsorption by up to 0.02 eV (1.5%), a wider cell (where the site was the same) by 0.02 eV (1.3%), and more held layers by 0.03 eV (2.0%), where the percentages are of those energies' mean size. The solid MoSi2 of a cycle's reactions is the usual form, against which this one's static energy is +0.028 eV an atom in rev-vdW-DF2. The film is taken to be this form of the crystal, though it may grow in another, or be amorphous.", "method": "Plane-wave PAW DFT in our DFT code. rev-vdW-DF2 made the structures and vibrations, from starts that learned potentials proposed, and r²SCAN+rVV10, optB88-vdW and RPBE are single points on those structures. optB88-vdW is close kin to rev-vdW-DF2, so their agreement shows little, and RPBE has no dispersion, so it binds large fragments too weakly. A star marks what is adsorbed. Each fragment is alone in its cell on a clean face, where a film that grows is crowded and rough. Energies are electronic, with no zero-point energy unless they say so. The slab is Mo18Si42, with its lowest 27 atoms held, in a cell of 1.07 nm² by 22.5 Å, with a dipole correction. Its k-mesh is 2×2 shifted for structures and 3×3 for energies, which are extrapolated from a Gaussian smearing of 0.2 eV. Each energy had a search for lower electronic states. rev-vdW-DF2's also tested for a magnet, and the other methods have spin only where it found one. Wavenumbers are with the slab held still, so by the reduced mass the stretch of a bond to one of its atoms is too low, by up to about half where that atom is much the lighter. Reactants and products are each at their lowest found, and apart, from runs that aren't among those timed here. Atoms count as bonded within 1.22 times the sum of their covalent radii plus 0.1 Å, and hollows of different stacking aren't told apart.", "search": "The learned potential PET-MAD began 18 scans and 40 guesses with the bonds half made, and refined the lowest, which it also tried at 24 other places. Another learned potential climbed from 32 copies of the lowest tops. DFT tried 3 of the lowest paths, and a lower one may exist. Moves between sites and conformers are taken to be faster than the step. One calculator jumped between all these structures, which is the likely cause of any warning on its trajectory's energy.", "known_errors": ["Against 15 barriers of small molecules on Ru, Rh, Ir and NiAl, derived from measurements (three are those of functionals that match molecular beams, one of them RPBE), the mean absolute error was 0.41 eV (46% of the mean size) in rev-vdW-DF2, 0.50 (55%) in r²SCAN+rVV10, 0.35 (39%) in optB88-vdW and 0.16 (18%) in RPBE. On average rev-vdW-DF2 put the 7 from the gas 0.56 eV (77%) too low, the 5 splittings on the surface 0.29 eV (31%) too low and the 3 recombinations 0.28 eV (22%) too high. In rev-vdW-DF2, 29 differences between them of over 0.2 eV (0.87 on average) were 58% off, and 86% had the right sign. So rev-vdW-DF2 missed our pass mark (0.2 eV and 25%, with differences under 50% off and 85% right in sign). RPBE met it. Trends between faces are barely tested. No measured case had a halogen, a precursor or a large ligand, or was on Mo or a silicide.", "A random 162 steps were searched again on PET-MAD alone, about three times as hard and from another seed. In rev-vdW-DF2 its top was over 0.1 eV lower (about 14% of a typical barrier) in 24, and that much higher in 11. Only 10 of the lower ones were converged saddles that lead to the products, and those were at most 0.5 eV lower.", "As a test of the program alone, VASP made r²SCAN+rVV10 single points on the same structures for 1099 steps of smaller fragments without spin. Its barriers differed from our DFT code's by a mean 0.004 eV (0.6% of their mean size), and by at most 0.03."], "outcome": "The top is a saddle that was converged on DFT's forces, with a negative curvature along its mode. DFT relaxations from its two sides gave the structures before and after it. Those could stop at 0.05 eV/Å, so either may be a shelf and no true minimum.", "top_above_the_reactants_eV": {"rev-vdW-DF2": 0.34, "r²SCAN+rVV10": 0.38, "optB88-vdW": 0.44, "RPBE": 0.41, "range": "0.10 eV, 25% of their mean size (0.10 eV without RPBE)"}, "reaction_energy_eV": {"rev-vdW-DF2": -0.17, "r²SCAN+rVV10": -0.22, "optB88-vdW": -0.09, "RPBE": -0.16, "range": "0.13 eV, 81% of their mean size (0.13 eV without RPBE)", "signs": "agree"}, "rates": {"about": "By transition-state theory, at kT/h over the highest in free energy of the top and the two sides, with no tunnelling, diffusion or count of equivalent paths. Where two fragments meet, a constant is per site, and is to be multiplied by both coverages. The adsorbate's atoms vibrate harmonically on a rigid slab, with imaginary modes and those under 50 cm⁻¹ raised to that, which understates the entropy of what is loosely bound.", "°C": [200, 300, 400], "forward": {"rev-vdW-DF2_zero_point_change_to_the_top_eV": -0.02, "rev-vdW-DF2_prefactor_over_the_top_at_300_°C_per_s": "1.3e+12", "log10_rate_constant_per_s": {"rev-vdW-DF2": [8.7, 9.4, 9.8], "r²SCAN+rVV10": [8.3, 9.0, 9.5], "optB88-vdW": [7.7, 8.5, 9.0], "RPBE": [8.0, 8.7, 9.2], "range": [1.0, 0.9, 0.8], "range_without_RPBE": [1.0, 0.9, 0.8]}}, "backward": {"rev-vdW-DF2_zero_point_change_to_the_top_eV": 0.0, "rev-vdW-DF2_prefactor_over_the_top_at_300_°C_per_s": "2.6e+12", "log10_rate_constant_per_s": {"rev-vdW-DF2": [6.9, 7.9, 8.6], "r²SCAN+rVV10": [6.0, 7.2, 7.9], "optB88-vdW": [6.7, 7.7, 8.4], "RPBE": [6.3, 7.3, 8.1], "range": [0.9, 0.7, 0.7], "range_without_RPBE": [0.9, 0.7, 0.7]}}}, "in_rev-vdW-DF2": {"apart": {"SiHF*": "Si to 1 Mo and 1 Si", "F*": "F to 1 Si", "SiH*": "Si to 2 Mo and 3 Si"}, "along_the_path": {"before": {"eV_against_the_top_on_the_structures_mesh": -0.23, "parting_F1–Si2_Å": 1.64, "bonded": "Si to 2 Mo and 3 Si"}, "top": {"eV_against_the_top_on_the_structures_mesh": 0.0, "parting_F1–Si2_Å": 1.86, "bonded": "F to 1 Si; Si to 2 Mo and 2 Si"}, "after": {"eV_against_the_top_on_the_structures_mesh": -0.56, "parting_F1–Si2_Å": 3.2, "bonded": "F to 1 Si; Si to 2 Mo and 3 Si"}}, "at_the_top": {"bonds_to_the_slab_Å": {"F1–Si(s)": [1.99], "Si2–Mo(s)": [2.53, 2.57], "Si2–Si(s)": [2.58, 2.79]}, "own_bonds_Å": {"F1–Si2": 1.86, "Si2–H3": 1.5}, "bader_charge_e": -0.42, "bader_charges_e": {"F1": -0.89, "Si2": 1.09, "H3": -0.62}, "work_function_eV": {"clean": 5.07, "with_it": 5.01}, "d_band_centre_of_the_bonded_atoms_when_clean_eV": -0.19, "largest_move_of_a_slab_atom_Å": 0.14, "wavenumbers_cm-1": "126i 171 174 209 312 436 566 761 2117", "structure_Å": "F1 0.00 0.00 1.32; Si2 -1.49 -0.84 0.59; H3 -1.92 -1.42 1.90; Si(s) 0.49 0.35 -0.57; Mo(s) -0.57 -1.93 -1.55; Mo(s) -1.99 0.88 -1.19; Si(s) -4.18 -0.44 -0.01"}}, "run_times": ["a search for a fragment's poses with the learned potential PET-MAD (63 atoms): 222 s on 16 vCPUs (Intel Xeon).", "a search for a step's saddles with the learned potential PET-MAD (63 atoms): 738 s on 16 vCPUs (AMD EPYC).", "rev-vdW-DF2 search for a saddle and its ends in our DFT code, with the learned potential PET-MAD choosing the steps, 2 runs (63 atoms): 254 to 399 s each on 16 vCPUs (AMD EPYC, Intel Xeon).", "rev-vdW-DF2 relaxation of a slab in our DFT code (60 atoms): 35 s on 16 vCPUs (Intel Xeon).", "rev-vdW-DF2 single point on a slab in our DFT code, with a search for lower electronic states, 3 runs (60 to 63 atoms): 17 to 202 s each on 16 vCPUs (AMD EPYC, Intel Xeon).", "r²SCAN+rVV10 single point on a slab in our DFT code, with a search for lower electronic states, 2 runs (60 to 63 atoms): 52 to 61 s each on 16 vCPUs (AMD EPYC).", "optB88-vdW single point on a slab in our DFT code, with a search for lower electronic states, 2 runs (60 to 63 atoms): 83 to 101 s each on 16 vCPUs (Intel Xeon).", "RPBE single point on a slab in our DFT code, with a search for lower electronic states, 2 runs (60 to 63 atoms): 17 to 34 s each on 16 vCPUs (AMD EPYC, Intel Xeon).", "searches for saddles and their ends with a learned potential, and not DFT (63 atoms): 9 s on one shared H100.", "rev-vdW-DF2 force constants of an adsorbate by finite differences in our DFT code (63 atoms): 156 s on 16 vCPUs (AMD EPYC)."]}